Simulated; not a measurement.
{"property": "binding of a point defect to a dislocation", "host": "ZnS", "host_structure": "zinc-blende", "dislocation": "perfect screw dislocation", "burgers_vector": "1/2⟨110⟩, 3.81 Å long", "line": "⟨110⟩", "form": "shuffle set, in the middle of a six-membered ring (rings as seen along the line)", "defect": "interstitial Na", "series": ["Interstitials at the perfect screw dislocation (shuffle set) in ZnS, by defect", "Interstitial Na at the dislocations of ZnS, by dislocation"], "definition": "The defect's energy in the perfect crystal less that at its best place found at the core, each over the same cell without it, so that a positive value means attraction. The defect is defined by the atoms added and removed, and may take any shape. The main value has the Fermi level at the middle of each method's own gap, and on each side the charge that HSE06 makes stable there, among those found. The cores' own bands keep their filling.", "cell": "A periodic cell of 576 atoms, 15.2 Å long along the line, has two straight dislocations of opposite sign. Each lies 19 Å from the nearest other, and the cell was strained to cancel its mean stress, except along the line. They were begun undissociated, and the cell is too small for widely split partials. One dislocation takes the defect.", "method": "Plane-wave PAW DFT in our DFT code, at 0 K, with no vibrations or spin–orbit coupling. Every run has a cutoff of 330 eV (the middle of its fade, and below the program's default for many elements) and Gaussian smearing of 0.01 eV. r²SCAN relaxed the structures, at its own lattice. The values in HSE06 and a dielectric-dependent r²SCAN hybrid (18.4% exact exchange, which is 1/ε∞ in r²SCAN) are single points on those. Each supercell's energy follows our DFT code's search for lower electronic states, magnetic ones included. The reference is a perfect supercell of 576 atoms with the same length along the line. Forces are under 0.02 eV/Å, at the k-point (¼, ¼, ¼). Charged cells have Kumagai and Oba's correction, with r²SCAN's static permittivity (a mean of 8.5), and the two cells are aligned by the potential at the atoms farthest from the cores. A charge counts only where our own test finds its carriers bound to the defect, and not spread through the cell or along a core. A carrier that only a hybrid's own relaxation would trap is missed.", "search": "At the core the learned potential PET-MAD made 93 relaxations, from unlike hollows and other places and from random leaps. At each charge of the main search another learned potential relaxed 73 starts. In 224 more in all, the interstitial had changed places with a near atom. DFT relaxed 28 structures: the lowest of those, and at other charges its own lowest and some with a bond opened. The perfect crystal was searched likewise, with 12 in DFT.", "known_errors": "This kind of calculation missed its small check against measurements. In Si, r²SCAN binds neutral O 44% and neutral B 90% more strongly than measured, and neutral Au 53% more weakly, though measurements average over sites. A weaker check of sites, mostly against images of nitride alloys, passed with 9 of 10: in eight cases in GaN, AlN and diamond (four from one experiment) r²SCAN puts the solute on the observed side of the core, as its size alone would, and in GaN it picks the dislocation that gathers more Al, but not the one that gathers more Mg. Binding energies in other hosts, and the charge levels, are unchecked. In 15 repeats, a cell with 1.8 times the atoms changed r²SCAN's binding by 0.025 eV (3%) on average, and by up to 0.08 eV (20%) for a charged dopant in GaAs. In 5, a longer line changed it by 0.016 eV (1%) on average. In 29 random cases, two searches from different seeds, one twice as wide and neither with exchanges of atoms, gave main values within 0.05 eV in 25. For a vacancy and an interstitial in SiC they differed by 0.6 and 0.7 eV (19 and 66%). In 6 cases the energy at some charge differed by over 0.1 eV, so the other charges and the levels are less sure. On 67 bindings in 14 semiconductors, r²SCAN in VASP differed by 0.024 eV (2%) on average, and at most by 0.18 eV (43%), for Cu in InP. That leaves out five in which VASP ended in another spin state, and those in which it gave no value. In 58 tests of r²SCAN, PBEsol and RPBE on small cells, these settings gave forces within 0.5% of those at 600 eV with the default cores.", "doubts": ["Some of these results are doubtful; see the notes after them."], "charge": {"at_the_core": 1, "in_the_perfect_crystal": 1}, "binding_energy_eV": {"r²SCAN": 0.84, "HSE06": 0.72, "dielectric-dependent r²SCAN hybrid": 0.81}, "agreement": "All find attraction. They span 0.12 eV, or 15% of their mean size.", "by_charge": {"+3": {"r²SCAN at the core": "5 S + 5 Zn at 2.60–3.22 Å, 0.0 μB", "r²SCAN in the perfect crystal": "leaves holes in a band"}, "+2": {"r²SCAN at the core": "5 S + 4 Zn at 2.55–3.12 Å, 1.0 μB", "r²SCAN in the perfect crystal": "not calculated"}, "+1": {"r²SCAN at the core": "6 S + 3 Zn at 2.49–3.07 Å, 0.0 μB", "r²SCAN in the perfect crystal": "4 Zn + 6 S at 2.59–2.70 Å, 0.0 μB", "binding_eV": {"r²SCAN": 0.84, "HSE06": 0.72}}, "0": {"r²SCAN at the core": "5 S + 1 Zn at 2.56–3.14 Å, 1.0 μB", "r²SCAN in the perfect crystal": "6 S + 4 Zn at 2.56–2.96 Å, 1.0 μB, and metastable, as freeing carriers to a band gains 0.33 eV"}, "−1": {"r²SCAN at the core": "5 S + 4 Zn at 2.61–3.26 Å, 0.0 μB", "r²SCAN in the perfect crystal": "6 S + 4 Zn at 2.55–3.03 Å, 0.0 μB, and metastable, as freeing carriers to a band gains 0.42 eV"}, "−3": {"r²SCAN at the core": "leaves electrons in a band", "r²SCAN in the perfect crystal": "leaves electrons in a band"}}, "charge_levels": {"about": "Transitions between the charges that count, in eV above the perfect crystal's valence edge, so with no shallow, hydrogen-like ones. HSE06 has only the charges that r²SCAN makes stable, or nearly so, in or near its gap, at the core or in the crystal. The core's are given only within the window in which the clean core stays neutral, as judged by the clean array's bands and by opening a bond to trap two carriers. Here it's narrowed by a deeper trap, which separate runs found by relaxing a guest's charged form without the guest.", "r²SCAN": {"crystal's_gap": 2.71, "in_the_perfect_crystal": "none found", "window": [0.12, 2.52], "at_the_core": {"+3/+1": 0.17, "+1/0": 1.74, "0/−1": 1.95}, "binding_eV_with_the_Fermi_level_at_the_window's_ends": [0.95, 2.2]}, "HSE06": {"crystal's_gap": 3.38, "in_the_perfect_crystal": "none found", "window": [0.43, 3.19], "at_the_core": {"+3/+1": 0.66, "+1/0": 2.34, "0/−1": 2.45}, "binding_eV_with_the_Fermi_level_at_the_window's_ends": [1.17, 2.31]}}, "by_place": {"about": "r²SCAN's binding at each unlike place that it relaxed, with the charge +1 there and in the perfect crystal.", "columns": ["x from the core's middle (Å)", "y", "the clean site's volume (% over the crystal's)", "nearest atoms", "binding (eV)"], "rows": [[2.2, -0.1, -0.1, "6 S + 3 Zn at 2.49–3.07 Å", 0.84], [-0.6, 0.4, 0.7, "4 S + 2 Zn at 2.56–2.98 Å", 0.8], [-0.7, 0.2, 0.7, "5 S + 3 Zn at 2.54–3.13 Å", 0.8], [-0.9, -0.1, 0.7, "5 S + 3 Zn at 2.53–3.04 Å", 0.77], [-1.9, -2.7, 0.6, "5 S + 4 Zn at 2.53–3.08 Å", 0.67], [3.0, -2.1, -0.9, "4 S + 4 Zn at 2.48–3.05 Å", 0.37]]}, "structures_in_r²SCAN": {"about": "Of the main states. Atoms are given in Å from the guest, with z along the line, and at the core y normal to {111}. The crystal's nearest neighbours are 2.33 Å apart. An interstitial's clean site is the six nearest atoms of the clean cell. A Löwdin charge depends on its basis, and suits only a comparison of the two places.", "clean_core": {"period_ang": 3.81, "in_7.62_ang_of_line": {"rings_of_3_4_5_or_7_atoms": {}, "atoms_without_their_four_usual_neighbours": {}}, "shortest_and_longest_bonds_ang": {"Zn–S": [2.28, 2.53]}, "least_and_greatest_bond_angle_deg": [91, 132]}, "at_the_core": {"ang_from_the_core's_middle": 2.2, "clean_site's_Voronoi_volume_percent_over_the_crystal's": -0.1, "electron's_potential_energy_at_the_clean_site_over_the_far_atoms'_eV": 0.03, "nearest_atoms": "6 S + 3 Zn at 2.49–3.07 Å", "host_atoms_that_moved_over_0.3_bonds": 3, "Lowdin_charge_e": 0.62, "moment_added_to_the_cell_muB": 0.0, "charge_correction_eV": 0.08, "atoms": ["Na 0.00 0.00 0.00", "S 0.47 -1.81 -1.64", "S -1.14 1.60 1.78", "Zn -1.81 -0.74 1.88", "S 2.30 1.47 -0.55", "S -1.01 1.43 -2.20", "Zn 2.57 -0.91 -1.22", "S 0.35 -1.54 2.54", "Zn 1.20 2.37 1.48", "S -2.68 -1.49 -0.12", "Zn -2.19 2.35 -0.17", "Zn -0.84 -0.85 -3.25", "Zn 1.20 2.28 -2.44", "Zn 2.54 -0.77 2.70", "S 3.60 -1.58 0.75"]}, "in_the_perfect_crystal": {"nearest_atoms": "4 Zn + 6 S at 2.59–2.70 Å", "host_atoms_that_moved_over_0.3_bonds": 0, "Lowdin_charge_e": 0.61, "moment_added_to_the_cell_muB": 0.0, "charge_correction_eV": 0.09, "atoms": ["Na 0.00 0.00 0.00", "Zn 1.22 -0.87 -2.11", "Zn 1.22 -0.86 2.11", "Zn -2.44 -0.86 0.00", "Zn 0.00 2.59 0.00", "S -2.20 1.56 0.00", "S -1.10 -1.56 1.91", "S 1.10 1.56 1.91", "S 1.10 1.55 -1.91", "S -1.10 -1.56 -1.91", "S 2.20 -1.56 0.00"]}}, "notes_on_the_results": {"doubts": ["Atoms over two bonds from the defect moved by up to 0.8 Å, so the core has shifted or been rebuilt, and the value holds for one defect in each 15 Å of line."]}, "run_times": ["r²SCAN relaxation of the host alone in the dipole's cell, with a search for lower electronic states, in our DFT code (576 atoms): 40 s on one H100.", "a search of a defect's sites and shapes, with the learned potential PET-MAD, 2 runs (576 atoms): 319 to 576 s each on 16 vCPUs (AMD EPYC 9755).", "r²SCAN relaxation of the defect in the dipole's cell, with a search for lower electronic states, in our DFT code, 28 runs (577 atoms): 41 to 170 s each on one H100.", "relaxations with a learned potential, and not DFT, 17 runs (577 atoms): 4 to 35 s each on one shared H100.", "r²SCAN relaxation of the host after the guest has left, in the dipole's cell, with a search for lower electronic states, in our DFT code, 10 runs (576 atoms): 45 to 65 s each on one H100.", "HSE06 single point of the defect in the dipole's cell, with a search for lower electronic states, in our DFT code, 5 runs (577 atoms): 89 to 93 s each on one H100.", "HSE06 single point of the host alone in the dipole's cell, with a search for lower electronic states, in our DFT code (576 atoms): 89 s on one H100.", "r²SCAN relaxation of carriers that the clean core traps, in the dipole's cell, with a search for lower electronic states, in our DFT code, 2 runs (576 atoms): 45 to 57 s each on one H100.", "dielectric-dependent r²SCAN hybrid single point of the defect in the dipole's cell, with a search for lower electronic states, in our DFT code (577 atoms): 129 s on one H100.", "dielectric-dependent r²SCAN hybrid single point of the host alone in the dipole's cell, with a search for lower electronic states, in our DFT code (576 atoms): 123 s on one H100.", "r²SCAN relaxation of the host alone in the perfect supercell, with a search for lower electronic states, in our DFT code (576 atoms): 36 s on one H100.", "r²SCAN relaxation of the defect in the perfect supercell, with a search for lower electronic states, in our DFT code, 12 runs (577 atoms): 40 to 69 s each on one H100.", "HSE06 single point of the defect in the perfect supercell, with a search for lower electronic states, in our DFT code, 2 runs (577 atoms): 89 to 91 s each on one H100.", "HSE06 single point of the host alone in the perfect supercell, with a search for lower electronic states, in our DFT code (576 atoms): 92 s on one H100.", "dielectric-dependent r²SCAN hybrid single point of the defect in the perfect supercell, with a search for lower electronic states, in our DFT code (577 atoms): 126 s on one H100.", "dielectric-dependent r²SCAN hybrid single point of the host alone in the perfect supercell, with a search for lower electronic states, in our DFT code (576 atoms): 130 s on one H100."]}